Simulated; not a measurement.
{"formula": "ZnSnO3", "space_group": "R3c", "property": "point defect", "of": {"defect": "interstitial O"}, "method": {"name": "r²SCAN supercell at one k-point, searched from several starting structures in PBEsol, relaxed in VASP, given its energies by single points in our DFT code, corrected for its size, and set against HSE06's band edges", "program": "VASP 6.6.1 for the supercells' structures, with our DFT code for their energies, our DFT code for the band edges and the permittivity, our DFT code for the search for higher spins, and pydefect 0.10.1 for the correction", "known_error": "This sort of defect wasn't checked systematically, but donors' levels deeper than 0.1 eV were 0.4 eV from measured ones on average, and anion vacancies' 0.6 eV; formation energies were 0.5 eV off for Schottky and Frenkel pairs, nearly all in halides, and a like calculation of neutral oxygen vacancies was 0.8 eV off. All those tests but the oxygen vacancies' had VASP's energies for the supercells, and not our DFT code's. For those energies the cells weren't relaxed again in our DFT code, which would usually change the energies only slightly."}, "notes": ["Charges from +2 to −2 were calculated, in a supercell of 80 atoms whose images lie 10.5 Å apart. There, at one mean-value k-point, away from Γ, VASP relaxed 16 defect structures with PBEsol, and then, with r²SCAN, the best at each charge that the defect held. A relaxation stops, often at its first step in the second functional, once it is predicted to gain under 4 meV more in the first or 8 meV in the second, and that gain is counted. One that runs out of steps may have up to 50 meV left. The size correction (after Kumagai and Oba) uses a static permittivity of 13 to 22 by axis.", "O₂ is taken as no richer than at 1000 K and 1 bar, and all else is at 0 K.", "The remaining notes are on the crystal's structure and ground state.", "The gap of an oxide of Zn, Cd, In or tetravalent Sn in r²SCAN is often half the real one."], "caution": "The crystal's structure or ground state is in some doubt; see the notes after the results.", "structure": {"cell": {"a": 5.27, "c": 14.02}, "sites": [["Zn", "6a", 0, 0, 0], ["Sn", "6a", 0, 0, 0.2179], ["O", "18b", 0.0358, 0.3569, 0.2876]], "relaxed_in": "r²SCAN", "starting_structure": "a calculated one from the Materials Project"}, "values": {"host_band_gap_eV": 3.14, "stable_charges": null, "transition_levels": [{"charges": "+2/+1", "above_valence_band_eV": null, "below_conduction_band_eV": null}, {"charges": "+1/0", "above_valence_band_eV": null, "below_conduction_band_eV": null}, {"charges": "0/-2", "above_valence_band_eV": 2.68, "below_conduction_band_eV": 0.46}], "formation_energy_with_fermi_level_at_valence_band_top_eV": {"+2": null, "+1": 2.1, "0": 3.5, "-1": 6.54, "-2": 8.87}, "formation_energy_with_fermi_level_in_mid_gap_eV": 3.5, "growth_for_these_energies": {"favours_the_defect": "most", "chemical_potentials_from_elements_at_0_K_eV": {"O": -1.1}, "in_equilibrium_with": ["the phases into which the crystal would decompose, in its place", "O₂ gas at 1000 K and 1 bar"]}, "opposite_growth": {"chemical_potentials_from_elements_at_0_K_eV": {"O": -2.8}, "in_equilibrium_with": ["the phases into which the crystal would decompose, in its place", "elemental Sn", "solid ZnO from the Materials Project"], "adds_to_formation_energy_eV": 1.7}, "unpaired_electrons": {"+2": null, "+1": 1, "0": 0, "-2": 0}}, "ground_state": {"method": "r²SCAN", "program": "our DFT code", "energy_above_hull_meV_per_atom": 32, "magnetic_order": "none"}, "notes_on_the_results": {"notes": ["Aligned by the mean electrostatic potential, HSE06's valence-band top lies 0.94 eV below r²SCAN's, and its conduction-band bottom 0.19 eV above r²SCAN's, whose gap is 2.01 eV with the supercell's settings. These values leave out spin–orbit coupling, which hardly changes the ground state's gap. Unless it is said below, a deep level stays put while those edges move, so its depth changes by that edge's shift.", "The formation energies and levels are from single points in our DFT code with r²SCAN, at the same k-point, on the structures that VASP relaxed: the perfect cell's and the defect's at charges of +2, +1, 0, −1 and −2. The elements' energies are our DFT code's too, as the chemical potentials are. The structures, the spins, the orbitals that decide which states count and the relaxation that follows a capture are VASP's. So are r²SCAN's own gap and band edges above.", "The level (0/−2) takes more than one electron at once (negative U), and there the charge −1 lies 0.35 eV higher.", "At a charge of −2, it has 2 Zn at 2.01 to 2.04 Å, 2 Sn at 2.13 Å and 3 O at 2.36 to 2.41 Å, and one O atom has moved 1.0 Å away from it. At a charge of 0, it has 1 O at 1.53 Å, and one O atom has moved 0.8 Å away from it. At a charge of +1, with one unpaired electron and 61% of the atoms' spin on two O, it has 1 O at 1.39 Å. At a charge of +2, with two unpaired electrons and 46% of the atoms' spin on two O, it has 1 O at 1.35 Å.", "These energies put the crystal 32 meV per atom above its competing phases of other formulas, so it is taken as level with them, which narrows the chemical potentials' range or fixes them. From its element at 0 K, whatever else that would form, it costs 1.10 eV less.", "Where a closed shell's last filled and first empty orbitals lay close in energy and were at least partly localised, our DFT code relaxed it in r²SCAN both without spin and as a triplet. For the charge of +2, where they lay 0.28 eV apart, the triplet was then relaxed in VASP too, and there it lies 0.08 eV lower than the closed shell, and so takes its place. So the spin at +2 is unsure in r²SCAN. No state with opposed spins and no net moment was sought.", "The following capture's numbers are only for information, and aren't settled, since its level isn't. At a charge of +1 the defect can capture an electron from the conduction-band bottom, which frees 1.74 eV. The atoms then move, by 3.3 amu^½ Å in mass-weighted distance, and give 1.05 eV to phonons, so the emission peaks at 0.69 eV. Of that relaxation, 0.33 eV is the correction for the cell's size, mostly for the ions' polarisation beyond it. The motion and its forces are only those within the cell. By the forces that set off that motion, the phonons' mean energy is 67 meV, and so the Huang–Rhys factor is 16. That makes the band 0.63 eV wide at half its height in the cold, and 0.67 eV at 300 K. The two states' parabolas cross 0.11 eV up, which is the classical barrier to capture without light. Any error in HSE06's gap passes into these energies. Stiff modes rule the phonons' mean energy, so the Huang–Rhys factor is a lower bound. In our tests in GaN, this method's emission peaks were 0.15 to 0.9 eV too low.", "This method gives each carrier all of its band edge's move from r²SCAN to HSE06, or none of it, though a carrier may really take a part. Carriers that several atoms near the defect share are given none, which may leave the calculated state too low at a charge of +2 and +1. So the energy at a charge of +2 turns on that, and isn't settled. That leaves the list of stable charges and the levels (+2/+1) and (+1/0) unsettled.", "These numbers aren't settled, and are only for information. The charges that came out stable are +2, +1, 0 and −2. With the Fermi level at the valence-band top, the formation energy came out at 1.40 eV at a charge of +2. Counted from the valence-band top, the runs put the level (+2/+1) at 0.70 eV and the level (+1/0) at 1.40 eV.", "Each charge's spin was chosen in PBEsol, unless a triplet was run as above, and at a k-point that splits degenerate levels, so a higher one may be the true one. Only its likeliest places were calculated, so a lower one may have been missed. Only the nearest neighbours are listed, so longer bonds may be left out. HSE06 often makes so wide a gap too narrow, by a few tenths of an eV or, in the widest, by over 2 eV, so levels may lie further from one edge or both than is given, and one just inside the true gap may be missed. The edges' error also passes into the formation energies of charged states, and of those with a shallow or localised carrier.", "The remaining notes are on the crystal's structure and ground state.", "Only estimates put some other structures of this formula higher, so one may still be lower. They rest partly on a stored DFT result in VASP's r²SCAN+rVV10, shifted by a fit to the scale of our DFT code's r²SCAN, and partly on a structure that a learned potential relaxed, and DFT didn't."]}, "run_times": {"this_property": ["Our DFT code, r²SCAN single point, 7 runs: from 4 s (10 atoms, 108 k-points) to 3.4 min (81 atoms, 1 k-point, spin-polarised, charged cell) on 4 vCPUs, summing to 13 min.", "Our DFT code, HSE06 single point (10 atoms, 108 k-points): 14 s on 16 vCPUs (Intel Xeon).", "Our DFT code, r²SCAN single point with band energies (10 atoms, 196 k-points, bands at 4 k-points): 5 s on 4 vCPUs (AMD EPYC).", "Our DFT code, r²SCAN DFPT Γ-point phonons, permittivity and Born charges with their ground state (10 atoms, 5×5×5 k-mesh, further k-points of its own for the field's response): 28 s on 16 vCPUs (AMD EPYC).", "pydefect, finite-size charge corrections, 18 runs: 2 to 3 s each on 4 vCPUs, summing to 37 s.", "Our DFT code, r²SCAN relaxation of a supercell's atoms, to compare its spins, 2 runs (81 atoms, 1 k-point): 1.7 min (3 steps) and 5.4 min (spin-polarised, 5 steps) on 4 vCPUs (Intel Xeon).", "Its runs, timed or not, include those on the perfect crystal, and any on an element, but not those behind its hull of competing phases."]}}